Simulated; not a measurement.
{"material": "amorphous Si₀.₇Al₀.₃O₁.₈₅ on monolayer MoS₂", "family": "amorphous insulators on monolayer channels", "design": {"channel": "MoS2", "host": "Si", "guest": "Al", "share": 0.3, "nitrogen": 0}, "what": "one cell of amorphous Si₀.₇Al₀.₃O₁.₈₅", "formula": "Al12O74Si28", "method": "Quenched from the melt with the learned potential PET-MAD, which also gave the vibrations, and relaxed with its cell in r²SCAN (our DFT code). The gap with vibrations is from one snapshot, so its difference from the gap at rest is noisy. A gap is at Γ. It passes over one filled level for every 20 anions, and up to as many empty ones that are spread over fewer than ten atoms. The optical permittivity is from r²SCAN in VASP.", "check_against_measurements": {"summary": "This method failed its check, against 20 barriers for holes by photoemission on MoS₂ and WS₂ of one or more layers. A change of insulator was 1.31 eV off (root mean square), where 0.5 was allowed and predicting no change gives 1.28. The values were 1.0 eV off, and the worst, one each of TiO₂ and ZnO, 2.5 eV. Three changes of channel on silica were 0.95 eV off, against 0.57. Six conduction edges by internal photoemission were from 0.4 eV too low to 1.4 eV too high. These figures are from before hydrogen was tethered to the anions in the melt. The channel's gap, which the barrier for electrons subtracts, is unchecked, as are the density, the permittivity and the bonds.", "properties": {}}, "caveats": ["By our own rule, a cell is partly crystallised if its cations' strongest Bragg peak is over half a perfect crystal's. Glassy ones have 0.15 to 0.4 of it, and some lie between.", "The hybrid's gaps of these glasses can miss those of real films by about 2 eV either way. Silica's is 9.9 eV against a measured 8.9 (Afanas'ev and Stesmans, 2000)."], "quench_ps": 13.8, "partly_crystallised": false, "density_g_cm3": 2.446, "optical_permittivity_zz": 2.284, "gap_ev": {"r2scan": 5.439, "hse06": 6.563, "dielectric_dependent_pbe0": 9.28, "dielectric_dependent_pbe0_with_vibrations": 9.005}, "cations": {"Al": {"anions_around": 4.167, "median_bond_angstrom": 1.772}, "Si": {"anions_around": 4.0, "median_bond_angstrom": 1.62}}, "largest_force_left_ev_angstrom": 0.046, "structure_from_learned_potential": {"lattice_angstrom": [[11.599, 0.0, 0.0], [0.0, 11.599, 0.0], [0.0, 0.0, 11.599]], "sites_fractional": [["O", 0.3904, 0.647, 0.4449], ["O", 0.9751, 0.4474, 0.1312], ["O", 0.4422, 0.0935, 0.039], ["Si", 0.2504, 0.2039, 0.5447], ["O", 0.6882, 0.4482, 0.8939], ["Si", 0.4056, 0.1078, 0.899], ["Si", 0.3934, 0.366, 0.8724], ["O", 0.0969, 0.6308, 0.0223], ["Si", 0.9155, 0.0346, 0.7249], ["O", 0.2918, 0.0199, 0.8867], ["O", 0.6753, 0.3916, 0.6623], ["O", 0.841, 0.6031, 0.9802], ["O", 0.956, 0.1609, 0.6792], ["O", 0.7626, 0.4898, 0.4694], ["O", 0.2385, 0.0835, 0.4796], ["Si", 0.7905, 0.4598, 0.3362], ["Al", 0.4947, 0.3241, 0.6174], ["Si", 0.3541, 0.7194, 0.7242], ["O", 0.1595, 0.5332, 0.5233], ["Si", 0.8369, 0.0906, 0.1329], ["O", 0.7959, 0.576, 0.257], ["Al", 0.1796, 0.9635, 0.4168], ["Al", 0.7288, 0.8955, 0.6157], ["Si", 0.6756, 0.6317, 0.2108], ["O", 0.4352, 0.0113, 0.2399], ["O", 0.0625, 0.2534, 0.2137], ["O", 0.2749, 0.7353, 0.076], ["O", 0.5356, 0.4483, 0.5067], ["Si", 0.7388, 0.8834, 0.2179], ["O", 0.349, 0.2316, 0.8796], ["O", 0.7555, 0.9794, 0.1123], ["O", 0.1731, 0.3052, 0.4809], ["Al", 0.1878, 0.4957, 0.984], ["O", 0.1037, 0.0809, 0.0269], ["O", 0.2559, 0.8373, 0.4217], ["O", 0.9519, 0.0388, 0.1936], ["Si", 0.1225, 0.6243, 0.6236], ["O", 0.1269, 0.8601, 0.9623], ["Al", 0.087, 0.1113, 0.1902], ["O", 0.0699, 0.3638, 0.6992], ["O", 0.5037, 0.0815, 0.4297], ["Al", 0.4953, 0.4995, 0.0691], ["O", 0.8685, 0.4173, 0.7761], ["O", 0.2366, 0.6475, 0.6995], ["O", 0.6862, 0.3849, 0.2811], ["Si", 0.1847, 0.4337, 0.4305], ["Si", 0.6192, 0.1184, 0.4985], ["Al", 0.9998, 0.9029, 0.2709], ["Al", 0.4125, 0.9519, 0.1022], ["O", 0.4735, 0.6466, 0.7293], ["O", 0.4369, 0.6121, 0.9946], ["O", 0.0594, 0.2209, 0.8653], ["Si", 0.6065, 0.689, 0.7307], ["O", 0.2373, 0.4506, 0.1194], ["Si", 0.9961, 0.1243, 0.9406], ["Si", 0.0122, 0.3786, 0.2438], ["O", 0.6398, 0.9439, 0.2955], ["O", 0.6584, 0.6668, 0.8605], ["O", 0.4452, 0.4674, 0.2112], ["O", 0.6303, 0.8199, 0.6959], ["O", 0.4631, 0.3761, 0.7527], ["O", 0.5899, 0.1857, 0.6206], ["O", 0.7847, 0.1893, 0.2126], ["O", 0.564, 0.2129, 0.2197], ["Si", 0.0011, 0.4563, 0.7757], ["Al", 0.4351, 0.1628, 0.1799], ["O", 0.3425, 0.7702, 0.8552], ["O", 0.6419, 0.5625, 0.0809], ["O", 0.7727, 0.0169, 0.7219], ["O", 0.8877, 0.1575, 0.0194], ["O", 0.2657, 0.9645, 0.1028], ["Si", 0.3848, 0.7377, 0.9864], ["O", 0.8553, 0.8594, 0.2844], ["Al", 0.9678, 0.5446, 0.0231], ["O", 0.6892, 0.7623, 0.1674], ["Si", 0.679, 0.2459, 0.2825], ["O", 0.3267, 0.2601, 0.2093], ["O", 0.7239, 0.2361, 0.8155], ["Si", 0.2005, 0.9767, 0.9839], ["O", 0.0287, 0.9057, 0.4328], ["O", 0.0236, 0.5761, 0.711], ["O", 0.0639, 0.8005, 0.1756], ["O", 0.1346, 0.0044, 0.2798], ["O", 0.9576, 0.0203, 0.8579], ["Si", 0.738, 0.37, 0.7891], ["O", 0.2814, 0.4496, 0.8797], ["O", 0.1889, 0.18, 0.6712], ["Si", 0.3199, 0.3987, 0.2173], ["O", 0.473, 0.3794, 0.987], ["Si", 0.6615, 0.4917, 0.5632], ["O", 0.313, 0.4426, 0.3604], ["O", 0.6682, 0.6109, 0.6313], ["O", 0.0629, 0.7383, 0.5718], ["O", 0.5789, 0.6095, 0.3051], ["O", 0.9872, 0.9408, 0.6529], ["Si", 0.975, 0.8445, 0.5499], ["Si", 0.5151, 0.9673, 0.3503], ["Si", 0.3702, 0.7813, 0.474], ["Al", 0.6471, 0.1232, 0.7556], ["O", 0.5199, 0.0806, 0.8253], ["Al", 0.4614, 0.5358, 0.3725], ["O", 0.4769, 0.853, 0.4151], ["O", 0.3765, 0.2578, 0.5569], ["O", 0.105, 0.451, 0.3191], ["O", 0.9022, 0.3787, 0.3317], ["O", 0.0446, 0.464, 0.911], ["O", 0.6836, 0.0012, 0.5233], ["Si", 0.7109, 0.5742, 0.9491], ["Si", 0.072, 0.2282, 0.7244], ["O", 0.4703, 0.8375, 0.0331], ["O", 0.3688, 0.8055, 0.6147], ["Si", 0.1377, 0.7616, 0.0673], ["O", 0.688, 0.2087, 0.4176], ["O", 0.8403, 0.8162, 0.5546]]}, "structure_after_r2scan": {"lattice_angstrom": [[11.787, 0.134, 0.184], [0.134, 11.61, 0.029], [0.184, 0.029, 11.383]], "sites_fractional": [["O", 0.3893, 0.6461, 0.4467], ["O", 0.9855, 0.4581, 0.1343], ["O", 0.439, 0.0915, 0.0412], ["Si", 0.2524, 0.1979, 0.541], ["O", 0.6878, 0.4496, 0.8943], ["Si", 0.4064, 0.1079, 0.8993], ["Si", 0.3926, 0.3665, 0.8732], ["O", 0.0944, 0.6338, 0.0162], ["Si", 0.9158, 0.0352, 0.7273], ["O", 0.2962, 0.0216, 0.8862], ["O", 0.685, 0.394, 0.6622], ["O", 0.8397, 0.6016, 0.9749], ["O", 0.9566, 0.1605, 0.6787], ["O", 0.7553, 0.4877, 0.4613], ["O", 0.2433, 0.0792, 0.4723], ["Si", 0.7855, 0.4567, 0.3268], ["Al", 0.4876, 0.3201, 0.6132], ["Si", 0.3514, 0.7221, 0.7268], ["O", 0.1649, 0.5302, 0.5319], ["Si", 0.8379, 0.0898, 0.1334], ["O", 0.7924, 0.5738, 0.2475], ["Al", 0.18, 0.9618, 0.4126], ["Al", 0.7344, 0.8982, 0.6179], ["Si", 0.6739, 0.6338, 0.2067], ["O", 0.4347, 0.0131, 0.2448], ["O", 0.0658, 0.2572, 0.2119], ["O", 0.2707, 0.7277, 0.079], ["O", 0.5345, 0.4433, 0.5079], ["Si", 0.7422, 0.8833, 0.2168], ["O", 0.3502, 0.2325, 0.8806], ["O", 0.764, 0.9777, 0.1081], ["O", 0.1757, 0.301, 0.4799], ["Al", 0.1836, 0.4949, 0.9871], ["O", 0.1046, 0.0783, 0.0275], ["O", 0.2585, 0.8365, 0.4151], ["O", 0.9498, 0.0425, 0.1993], ["Si", 0.1266, 0.6239, 0.6314], ["O", 0.1328, 0.8612, 0.9605], ["Al", 0.0823, 0.1137, 0.1912], ["O", 0.0693, 0.3611, 0.6945], ["O", 0.5077, 0.075, 0.4391], ["Al", 0.498, 0.4996, 0.0656], ["O", 0.872, 0.4139, 0.7812], ["O", 0.2375, 0.6486, 0.7068], ["O", 0.6834, 0.386, 0.2703], ["Si", 0.183, 0.432, 0.4346], ["Si", 0.6207, 0.1183, 0.5002], ["Al", 0.9974, 0.9043, 0.2734], ["Al", 0.4107, 0.9507, 0.1069], ["O", 0.4728, 0.6535, 0.7294], ["O", 0.4387, 0.6109, 0.9899], ["O", 0.0606, 0.2188, 0.8639], ["Si", 0.6038, 0.693, 0.7251], ["O", 0.2365, 0.4555, 0.1238], ["Si", 0.9994, 0.1226, 0.9414], ["Si", 0.0136, 0.3818, 0.2464], ["O", 0.6395, 0.945, 0.293], ["O", 0.66, 0.6683, 0.8534], ["O", 0.4443, 0.47, 0.2115], ["O", 0.629, 0.8237, 0.6903], ["O", 0.4625, 0.3772, 0.75], ["O", 0.589, 0.1879, 0.6236], ["O", 0.777, 0.1859, 0.2117], ["O", 0.5592, 0.2148, 0.2186], ["Si", 0.002, 0.4529, 0.7773], ["Al", 0.4344, 0.1637, 0.1817], ["O", 0.3404, 0.7749, 0.8592], ["O", 0.6395, 0.5675, 0.0772], ["O", 0.7758, 0.0177, 0.7262], ["O", 0.892, 0.1614, 0.022], ["O", 0.2665, 0.9599, 0.1046], ["Si", 0.3826, 0.7354, 0.9899], ["O", 0.8546, 0.861, 0.2864], ["Al", 0.9668, 0.5498, 0.021], ["O", 0.6939, 0.7643, 0.1652], ["Si", 0.6715, 0.248, 0.2786], ["O", 0.3281, 0.2638, 0.2108], ["O", 0.7256, 0.2363, 0.8174], ["Si", 0.2047, 0.9753, 0.9845], ["O", 0.031, 0.9025, 0.433], ["O", 0.0252, 0.5756, 0.7173], ["O", 0.0622, 0.8014, 0.1764], ["O", 0.1307, 0.0055, 0.2783], ["O", 0.9587, 0.0197, 0.8609], ["Si", 0.7424, 0.3698, 0.7891], ["O", 0.2808, 0.4501, 0.8815], ["O", 0.1875, 0.1721, 0.6688], ["Si", 0.3209, 0.4021, 0.2176], ["O", 0.4711, 0.3783, 0.9873], ["Si", 0.6573, 0.4888, 0.5614], ["O", 0.3077, 0.4448, 0.3609], ["O", 0.6601, 0.6124, 0.6216], ["O", 0.069, 0.7382, 0.5769], ["O", 0.5768, 0.6113, 0.303], ["O", 0.9897, 0.9403, 0.6553], ["Si", 0.9791, 0.8423, 0.554], ["Si", 0.5156, 0.9656, 0.3524], ["Si", 0.3689, 0.7811, 0.4723], ["Al", 0.6493, 0.1265, 0.7588], ["O", 0.5234, 0.0804, 0.8273], ["Al", 0.4608, 0.5369, 0.3696], ["O", 0.4774, 0.8495, 0.4142], ["O", 0.3751, 0.2513, 0.5553], ["O", 0.0955, 0.4513, 0.3315], ["O", 0.896, 0.3742, 0.3244], ["O", 0.0457, 0.4604, 0.9129], ["O", 0.6963, 0.007, 0.5232], ["Si", 0.7119, 0.5765, 0.944], ["Si", 0.0709, 0.2254, 0.7205], ["O", 0.4655, 0.8312, 0.0409], ["O", 0.3613, 0.8084, 0.6146], ["Si", 0.1372, 0.7605, 0.0658], ["O", 0.6778, 0.2148, 0.4167], ["O", 0.847, 0.8149, 0.561]]}, "run_times": ["r²SCAN and HSE06 on the channel in our DFT code, 2 runs (3 to 12 atoms): 8 to 30 s each on 16 vCPUs (AMD EPYC, Intel Xeon).", "melt, quench and vibrations of the glass with PET-MAD, 6 runs (114 atoms): 998 to 3,211 s each on 4 vCPUs (AMD EPYC, Intel Xeon).", "r²SCAN relaxation of the glass in our DFT code, 6 runs (114 atoms): 89 to 119 s each on 16 vCPUs (AMD EPYC).", "levels of the glass in our DFT code, once with HSE06 and twice with dielectric-dependent PBE0, 6 runs (114 atoms): 182 to 553 s each on 16 vCPUs (AMD EPYC).", "melt and quench of the film with PET-MAD, 16 runs (143 atoms): 2,276 to 3,042 s each on 4 vCPUs (AMD EPYC).", "relaxation of the sheet on the film with PET-MAD and D3, 16 runs (179 atoms): 385 to 2,686 s each on 4 vCPUs (AMD EPYC).", "r²SCAN+rVV10 relaxation of the stack in our DFT code, 16 runs (179 atoms): 62 to 176 s each on 16 vCPUs (AMD EPYC, Intel Xeon)."]}